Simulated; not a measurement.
{"formula": "Nb2CAs", "space_group": "P6_3/mmc", "property": "the elastic constants, and the bulk, shear and Young's moduli, in a hybrid", "method": {"name": "small strains in a hybrid, starting from the crystal as relaxed in r²SCANh", "program": "dft", "run_in": "r²SCANh", "as_run": ["The DFT code strained the relaxed crystal in r²SCANh. Its stresses are corrected for a coarse k-mesh by runs of r²SCAN. r²SCAN has next to no gap there, so a second coarse mesh checks that correction. With unscreened exchange a metal's shear constants may be further off."], "in_general": "The crystal is strained slightly along each independent direction, in the hybrid that relaxed it and its own magnetic order. Each cell's atoms are relaxed on a coarse k-mesh, and r²SCAN's change of stress on a fine one corrects for that, except in a magnetic or correlated insulator, or where a strain nearly closes r²SCAN's gap. The moduli are Hill's means at 0 K. The DFT code relaxes the crystal and each strained cell's atoms, and gives the stresses. Our own scripts combine them and fit the constants."}, "caution": "Some of these results are doubtful; see the notes after them.", "values": {"bulk_modulus_in_GPa": 224, "shear_modulus_in_GPa": 141, "Young's_modulus_in_GPa": 350}, "structure": {"cell": {"a": 3.335, "c": 11.84}, "sites": [["Nb", "4f", "1/3", "2/3", 0.5942], ["C", "2a", 0, 0, 0], ["As", "2c", "1/3", "2/3", 0.25]], "relaxed_in": "r²SCANh", "starting_structure": "a calculated one from the Materials Project"}, "notes_on_the_results": {"notes": ["The DFT code strained the relaxed crystal in r²SCANh. Its stresses are corrected for a coarse k-mesh by runs of r²SCAN. r²SCAN has next to no gap there, so a second coarse mesh checks that correction. With unscreened exchange a metal's shear constants may be further off.", "Elastic constants in GPa (atoms relaxed under strains of about 2%, x along a and y in the plane of a and b): C₁₁ = 372, C₁₂ = 121, C₁₃ = 160, C₃₃ = 399, C₄₄ = 181.", "A polycrystal, by Hill's mean: bulk modulus 224 GPa, shear modulus 141 GPa, Young's modulus 350 GPa, Poisson's ratio 0.24.", "With 243 k-points on the coarse mesh in place of 192, the bulk and shear moduli are 224 and 138 GPa, and single strains' stiffnesses move by up to 5%.", "Held at r²SCANh's lattice and not its own, and with its atoms relaxed, r²SCAN gives a bulk modulus of 224 GPa and a shear modulus of 133 GPa."], "on_the_method": {"caveats": ["With 243 k-points on the coarse mesh in place of 192, the bulk and shear moduli are 224 and 138 GPa, and single strains' stiffnesses move by up to 5%."]}}, "run_times": {"this_calculation": ["r²SCAN relaxation in a fixed cell for the elastic constants, 5 runs (8 atoms, 2,400 k-points): from 26 s (3 steps) to 65 s (4 steps) on 16 vCPUs, summing to 3.5 min.", "r²SCANh relaxation in a fixed cell for the elastic constants, 4 runs (8 atoms, 192 k-points): from 63 s (3 steps) to 5.3 min (5 steps) on 16 vCPUs, summing to 11 min.", "r²SCAN single point for the elastic constants, 10 runs (8 atoms): from 5 s (192 k-points) to 22 s (2,400 k-points) on 4 vCPUs, summing to 98 s.", "r²SCAN single point for the elastic constants, 2 runs (8 atoms, 2,400 k-points): 20 to 28 s each on 16 vCPUs (AMD EPYC).", "r²SCANh single point for the elastic constants, 4 runs (8 atoms, 243 k-points): 41 to 98 s each on 16 vCPUs, summing to 4.3 min.", "Together these used 5.4 vCPU-hours."]}}